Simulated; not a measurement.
{"formula": "CeRu4Sb12", "space_group": "Im-3", "property": "relaxed structure and ground state", "method": {"name": "revPBE", "program": "dft", "in_general": "The crystal is relaxed with density functional theory in a plane-wave PAW code, using revPBE, a GGA functional, with spin. DFT starts from a learned potential's guess (PET-MAD or PET-OMat) where that lies near the starting structure, and from the starting structure too where the guess goes far. A few collinear magnetic orders are tried wherever a moment survives, and the relaxation keeps the starting symmetry unless such an order lowers it. All this is at 0 K, for perfectly ordered crystals, without zero-point energy, spin–orbit coupling, a Hubbard U or long-range dispersion forces."}, "notes": ["Ce's 4f electrons are in the valence. Functionals often place such levels poorly, and we haven't tested revPBE on them."], "caution": "Some of these results are doubtful; see the notes after them.", "structure": {"cell": {"a": 9.422}, "sites": [["Ce", "2a", 0, 0, 0], ["Ru", "8c", 0.25, 0.25, 0.25], ["Sb", "24g", 0, 0.1578, 0.3388]], "relaxed_in": "revPBE", "starting_structure": "a calculated one from the Materials Project", "before_relaxation": {"space_group": "Im-3", "cell": {"a": 9.377}, "sites": [["Ce", "2a", 0, 0, 0], ["Ru", "8c", 0.25, 0.25, 0.25], ["Sb", "24g", 0, 0.158, 0.3383]]}}, "values": {"volume_Å3_per_atom": 24.6, "density_g_per_cm3": 7.96, "formation_energy_eV_per_atom": -0.31, "band_gap_eV": 0.11, "least_direct_gap_eV": 0.11, "magnetic_order": "antiferromagnetic", "net_spin_moment_μB_per_formula_unit": 0.0, "largest_atomic_spin_moment_μB": 0.75}, "notes_on_the_results": {"notes": ["Relaxed CeRu₄Sb₁₂: space group Im-3, 17 atoms in the primitive cell, 24.60 Å³ per atom, 7.96 g/cm³", "Neighbours: Ce has 12 Sb at 3.52 Å [distorted icosahedron]. Ru has 6 Sb at 2.65 Å [octahedron, angles 85 to 95°]. Sb has 2 Ru at 2.65 Å (126° apart), 2 Sb at 2.97 and 3.04 Å and 1 Ce at 3.52 Å.", "Formation energy: −0.310 eV per atom, from fcc Ce (space group Fm-3m), hcp Ru (space group P6_3/mmc) and rhombohedral Sb (space group R-3m).", "Magnetism: undecided, since the states that were compared may fill their orbitals differently. The results here are for the one that ends lowest, which is antiferromagnetic, with no net moment. Spins are opposed in all of the Ce–Ce pairs at 8.16 Å and in none at 9.42 Å. The spins form alternating (100) layers, 4.7 Å apart. The moments within atomic spheres, whose radii are about 0.4 of each atom's shortest bond and so grow with it, are Ce ±0.75 μB.", "This is the lowest state found from four collinear starts. On the structure relaxed from parallel spins, rougher runs with fewer k-points give the states these energies in meV per Ce, by the share of Ce–Ce pairs that are opposed: this order (all at 8.16 Å), −11.8; half at 8.16 Å, −6.2; parallel on Ce, 0; no moments, +1.6. With the full k-points, and relaxed only where that promised a gain, this state lies 12.5 meV per Ce below the state whose large Ce spins are parallel. This order promised next to none, so its structure is the one to which the parallel start relaxed.", "In our runs on such 4f spins, the parallel order and the best opposed one mostly lie within a few meV, so a difference this large probably comes from another filling of the 4f orbitals. It isn't counted as a coupling of the spins, and the order is in doubt.", "Band gap (revPBE): 0.11 eV, direct. That is in the zone of the magnetic cell, which is twice as large as the crystal's primitive cell and folds its bands."], "on_the_method": {"caveats": ["In our runs on such 4f spins, the parallel order and the best opposed one mostly lie within a few meV, so a difference this large probably comes from another filling of the 4f orbitals. It isn't counted as a coupling of the spins, and the order is in doubt."]}}, "run_times": {"this_calculation": ["revPBE single point, 6 runs (17 atoms): from 8 s (5×5×5 k-mesh, light settings) to 2.9 min (6×6×6 k-mesh, spin-polarised) on 4 vCPUs, summing to 8.7 min.", "revPBE single point, 10 runs (spin-polarised): from 35 s (34 atoms, 54 k-points, light settings) to 12 min (34 atoms, 64 k-points, light settings) on 16 vCPUs, summing to 35 min.", "revPBE relaxation, 2 runs (17 atoms, 5×5×5 k-mesh, spin-polarised, 6 steps): 68 s to 1.9 min each on 16 vCPUs (AMD EPYC).", "revPBE single point with band energies, 4 runs (34 atoms, 108 k-points, spin-polarised): from 51 s (bands at 2 k-points) to 4.8 min (bands at 15 k-points) on 16 vCPUs, summing to 14 min.", "Together these used 15 vCPU-hours."]}}